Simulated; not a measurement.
{"formula": "MgPdSn", "space_group": "F-43m", "property": "Mössbauer parameters", "of": {"nucleus": "119Sn"}, "method": {"name": "r²SCAN", "program": "dft", "known_error": "In our tests its isomer shifts missed 27 measured ones by 0.12 mm/s on average, and its splittings were typically a quarter off, and too large for tin(II)."}, "notes": ["The parameters are for atoms at rest. Velocities are for the γ ray of 23.87 keV.", "The isomer shift is against CaSnO₃ or SnO₂, from the density at the nucleus by a straight line that is fitted to the measured shifts of 27 sites. How well it ranks similar crystals hasn't been tested.", "The values leave out spin–orbit coupling."], "values": {"sites": {"Sn": {"isomer_shift_mm_per_s": 1.85, "quadrupole_splitting_mm_per_s": 0}}}, "structure": {"cell": {"a": 6.3}, "sites": [["Mg", "4a", 0, 0, 0], ["Pd", "4c", 0.25, 0.25, 0.25], ["Sn", "4b", 0.5, 0.5, 0.5]], "relaxed_in": "r²SCAN", "starting_structure": "a calculated one, made by putting other elements into a structure from the Materials Project or the Crystallography Open Database and relaxing it with the learned potential PET-OMat"}, "ground_state": {"method": "r²SCAN", "program": "dft", "energy_above_hull_meV_per_atom": 0, "magnetic_order": "none"}, "notes_on_the_results": {"notes": ["By Löwdin's projections, Sn's valence shell holds 1.60 s and 3.23 p electrons. These counts move charge from anions to cations, so they compare only between sites with like neighbours, and to about 0.03 electron. In a few test crystals an s electron was worth about +3.6 mm/s of shift, and a p electron −0.4."]}, "run_times": {"this_property": ["r²SCAN single point with electric field gradients, 2 runs (3 atoms): 11 s (18×18×18 k-mesh) and 28 s (25×25×25 k-mesh) on 4 vCPUs (AMD EPYC).", "r²SCAN single point (3 atoms, 15×15×15 k-mesh): 10 s on 4 vCPUs (AMD EPYC).", "Together these used 3.3 vCPU-minutes."]}}